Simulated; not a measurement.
{"formula": "Hf5NbRu4", "space_group": "P4/mmm", "property": "relaxed structure and formation energy", "method": {"name": "r²SCAN", "program": "dft", "known_error": "On alloys and other crystals with few anions or none in our tests, it missed measured formation enthalpies by 0.05 eV per atom and volumes by 1.5% on average. Its competing phases and elements may have used any of our builds. Put on one zero, their energies agreed within 0.13 meV per atom in nine of ten, but about one magnetic run in fifty ended in another state."}, "notes": ["A learned potential took the relaxation's first steps, and DFT finished it. No distortion of lower symmetry was looked for, except any that an order of spins or orbitals brings, so the crystal may be unstable against one.", "The values with spin–orbit coupling rest on a further run, with no atom moved. All the others leave it out.", "The hull is built from a list of measured and predicted phases of these elements, in the same method. Most of those were relaxed by a learned potential and then loosely by DFT, which in a few left the potential's cell as it was.", "In our tests the cohesive energies of 22 transition metals missed by 0.4 eV per atom on average, and a compound carries its elements' errors in proportion.", "The states at the Fermi level are averaged over about 0.1 eV.", "A label such as Hf1 counts that element's sites, in the structure's order.", "The formation energy is relative to hcp Hf, bcc Nb and hcp Ru.", "Our list of phases has no other structure of this formula, so none was compared."], "values": {"formation_energy_eV_per_atom": -0.67, "energy_above_hull_meV_per_atom": 21, "cohesive_energy_eV_per_atom": 7.01, "band_gap_eV": 0.0, "states_at_fermi_level_per_eV_per_atom": 0.41, "unenhanced_sommerfeld_coefficient_mJ_per_K2_per_mol_of_atoms": 0.96, "density_g_per_cm3": 13.22, "volume_Å3_per_atom": 17.46, "magnetic_order": "none", "formation_energy_with_spin_orbit_eV_per_atom": -0.679, "band_gap_with_spin_orbit_eV": 0.0, "states_at_fermi_level_with_spin_orbit_per_eV_per_atom": 0.4, "dimensions_of_bonding": 3, "is_polar": false, "nearest_neighbours_Å": {"Hf–Ru": 2.79, "Hf–Nb": 2.97}, "neighbours": {"Hf1": "8 Ru at 2.80 Å and 6 Hf (4 at 3.23 and 2 at 3.24 Å)", "Hf2": "8 Ru (4 at 2.79 and 4 at 2.81 Å) and 6 Hf (1 at 3.22, 4 at 3.23 and 1 at 3.24 Å)", "Hf3": "4 Ru at 2.80 Å, 4 Nb at 2.97 Å and 6 Hf (1 at 3.22, 4 at 3.23 and 1 at 3.79 Å)", "Nb": "8 Hf at 2.97 Å and 4 Nb at 3.23 Å", "Ru1": "8 Hf (4 at 2.80 and 4 at 2.81 Å) and 6 Ru (1 at 3.22 and 5 at 3.23 Å)", "Ru2": "8 Hf (4 at 2.79 and 4 at 2.80 Å) and 5 Ru (1 at 3.22 and 4 at 3.23 Å)"}, "shortest_distances_of_other_pairs_Å": {"Nb–Ru": 3.52}, "lowest_mixture_of_other_formulas": [{"formula": "HfRu", "space_group": "Pm-3m", "share_of_atoms": 0.8, "formation_energy_eV_per_atom": -0.864, "structure_is_from": "the Materials Project"}, {"formula": "Hf", "share_of_atoms": 0.1}, {"formula": "Nb", "share_of_atoms": 0.1}], "energy_above_that_mixture_meV_per_atom": 21}, "structure": {"cell": {"a": 3.232, "c": 16.715}, "sites": [["Hf", "1a", 0, 0, 0], ["Hf", "2g", 0, 0, 0.1938], ["Hf", "2g", 0, 0, 0.3867], ["Nb", "1d", 0.5, 0.5, 0.5], ["Ru", "2h", 0.5, 0.5, 0.0965], ["Ru", "2h", 0.5, 0.5, 0.2894]], "relaxed_in": "r²SCAN", "before_relaxation": {"source": "a calculated one from the Alexandria database", "space_group": "P4/mmm", "cell": {"a": 3.241, "c": 16.785}, "sites": [["Hf", "1a", 0, 0, 0], ["Hf", "2g", 0, 0, 0.1943], ["Hf", "2g", 0, 0, 0.3875], ["Nb", "1d", 0.5, 0.5, 0.5], ["Ru", "2h", 0.5, 0.5, 0.0966], ["Ru", "2h", 0.5, 0.5, 0.2897]]}}, "notes_on_the_results": {"notes": ["No lower state came from starting with parallel or opposed spins."]}, "run_times": {"relaxation_and_ground_state": ["The learned potential PET-MAD, first guess at the structure, which DFT may not use (10 atoms): 10 s on 4 vCPUs (AMD EPYC).", "r²SCAN single point, 6 runs (10 atoms): from 9 s (256 k-points, light settings) to 20 s (256 k-points, spin-polarised, light settings) on 4 vCPUs (AMD EPYC), summing to 85 s.", "r²SCAN single point, 4 runs (20 atoms, 128 k-points, spin-polarised, light settings): 21 to 30 s each on 16 vCPUs (AMD EPYC), summing to 98 s.", "r²SCAN relaxation, 2 runs (10 atoms): 11 s (256 k-points, 5 steps) and 13 s (484 k-points, 4 steps) on 16 vCPUs (AMD EPYC).", "r²SCAN single point with band energies (10 atoms, 288 k-points, bands at 145 k-points): 10 s on 16 vCPUs (AMD EPYC).", "r²SCAN single point with density of states (10 atoms, 98 k-points, 784-point k-mesh for the density of states): 20 s on 4 vCPUs (AMD EPYC).", "r²SCAN+SOC single point with density of states (10 atoms, 98 k-points, 784-point k-mesh for the density of states): 36 s on 16 vCPUs (AMD EPYC).", "Together these used 52 vCPU-minutes."]}}